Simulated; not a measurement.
{"series": "Hf0.5Zr0.5O2 with 1 Ca on cation sites and 1 anion vacancy, in a cell of 32 formula units, as a (001) film", "what_changes": "the strain", "about": "These values are gathered from the members' own records, and the series may have further members that aren't given here. A pair of members is compared in the methods that have both. The methods disagree on it if two put it in opposite orders, each by more than any stated margin, and it's otherwise too close to tell if one is within that margin. Signs are counted likewise. A percentage is null where the mean size is within the margin. Agreement between methods doesn't show that they're right.", "quantities": [{"quantity": "the monoclinic (P2₁/c) phase's energy over that of the polar phase in the film's named orientation, in meV per formula unit", "methods_and_checks": ["DFT, from structures that the learned potential PET-MAD proposed. Each semilocal functional has its own relaxations, and any other method is a single point on those of r²SCAN+rVV10. A film is a bulk cell, strained from its own composition's stress-free polar phase. This phase takes its lowest orientation on that plane in r²SCAN+rVV10, while the polar one that it's set against isn't turned. The other methods mostly keep that orientation, which needn't be their lowest. The nearest checks against measurements follow, for r²SCAN+rVV10. The tetragonal phase's energy over the monoclinic's at 0 K, against the heats of that change in hot HfO2 and ZrO2: 28% too high on 2 values (mark 30%); the change is 98% off. This missed our marks. Whether the dopants with which one lab found a high remanent polarisation (Y, La, Sr, Ba, Nd, Sm and Er) favour polar over monoclinic HfO2, at 6.25%, more than those with a low one (Al, Ga, In, Mg, Co and Ni): 42 of 42 pairs go the right way. This met our marks. The order within either group wasn't tested. Which way HfO2's phases move with more Y, Sr, Ba, Mg or Ce, against experiment: 5 of 6 go the right way. This met our marks. The wrong one is Mg's."], "members": [{"member": "-3%", "r²SCAN+rVV10": -20.5, "r²SCAN": -36.2, "PBEsol": -35.1, "LDA": -21.6, "HSE06": -42.4}, {"member": "-2%", "r²SCAN+rVV10": -20.6, "r²SCAN": -35.9, "PBEsol": -35.8, "LDA": -22.8, "HSE06": -42.9}, {"member": "-1%", "r²SCAN+rVV10": -22.7, "r²SCAN": -37.4, "PBEsol": -38.4, "LDA": -26.2, "HSE06": -45.1}, {"member": "0%", "r²SCAN+rVV10": -26.5, "r²SCAN": -40.3, "PBEsol": -42.6, "LDA": -31.4, "HSE06": -48.9}, {"member": "1%", "r²SCAN+rVV10": -31.2, "r²SCAN": -44.0, "PBEsol": -47.8, "LDA": -37.9, "HSE06": -53.1}, {"member": "2%", "r²SCAN+rVV10": -63.5, "r²SCAN": -79.7, "PBEsol": -79.6, "LDA": -68.9, "HSE06": -90.0}, {"member": "3%", "note": "The polar phase isn't kept in r²SCAN.", "r²SCAN+rVV10": -97.2, "PBEsol": -112.4, "LDA": -104.9, "HSE06": -120.3}], "agreement": {"margin": 2.0, "all methods": {"on_each_member's_sign": {"agree": 7, "disagree": 0}, "on_each_pair's_order": {"agree": 18, "disagree": 0, "too_close_to_tell": 3}}, "PBEsol against r²SCAN+rVV10": {"on_each_member's_sign": {"agree": 7, "disagree": 0}, "on_each_pair's_order": {"agree": 20, "disagree": 0, "too_close_to_tell": 1}, "mean_difference": -15.6, "mean_absolute_difference_as_percent_of_the_mean_size": 38.8, "mean_absolute_difference_in_changes_between_members_as_percent_of_their_mean_size": 2.7}, "LDA against r²SCAN+rVV10": {"on_each_member's_sign": {"agree": 7, "disagree": 0}, "on_each_pair's_order": {"agree": 20, "disagree": 0, "too_close_to_tell": 1}, "mean_difference": -4.5, "mean_absolute_difference_as_percent_of_the_mean_size": 11.2, "mean_absolute_difference_in_changes_between_members_as_percent_of_their_mean_size": 9.5}, "HSE06 against r²SCAN+rVV10": {"on_each_member's_sign": {"agree": 7, "disagree": 0}, "on_each_pair's_order": {"agree": 20, "disagree": 0, "too_close_to_tell": 1}, "mean_difference": -22.9, "mean_absolute_difference_as_percent_of_the_mean_size": 56.9, "mean_absolute_difference_in_changes_between_members_as_percent_of_their_mean_size": 5.0}, "r²SCAN against r²SCAN+rVV10": {"on_each_member's_sign": {"agree": 6, "disagree": 0}, "on_each_pair's_order": {"agree": 12, "disagree": 0, "too_close_to_tell": 3}, "mean_difference": -14.8, "mean_absolute_difference_as_percent_of_the_mean_size": 47.8, "mean_absolute_difference_in_changes_between_members_as_percent_of_their_mean_size": 9.3}}}, {"quantity": "the tetragonal (P4₂/nmc) phase's energy over that of the polar phase in the film's named orientation, in meV per formula unit", "methods_and_checks": ["DFT, from structures that the learned potential PET-MAD proposed. Each semilocal functional has its own relaxations, and any other method is a single point on those of r²SCAN+rVV10. A film is a bulk cell, strained from its own composition's stress-free polar phase. This phase takes its lowest orientation on that plane in r²SCAN+rVV10, while the polar one that it's set against isn't turned. The other methods mostly keep that orientation, which needn't be their lowest. The nearest checks against measurements follow, for r²SCAN+rVV10. The tetragonal phase's energy over the monoclinic's at 0 K, against the heats of that change in hot HfO2 and ZrO2: 28% too high on 2 values (mark 30%); the change is 98% off. This missed our marks. Whether the dopants with which one lab found a high remanent polarisation (Y, La, Sr, Ba, Nd, Sm and Er) favour polar over monoclinic HfO2, at 6.25%, more than those with a low one (Al, Ga, In, Mg, Co and Ni): 42 of 42 pairs go the right way. This met our marks. The order within either group wasn't tested. Which way HfO2's phases move with more Y, Sr, Ba, Mg or Ce, against experiment: 5 of 6 go the right way. This met our marks. The wrong one is Mg's."], "members": [{"member": "-3%", "r²SCAN+rVV10": 4.1, "r²SCAN": 8.5, "PBEsol": 3.0, "LDA": -12.7, "HSE06": 1.6}, {"member": "-2%", "r²SCAN+rVV10": 29.0, "r²SCAN": 33.6, "PBEsol": 26.8, "LDA": 11.8, "HSE06": 27.5}, {"member": "-1%", "r²SCAN+rVV10": 36.6, "r²SCAN": 40.8, "PBEsol": 34.5, "LDA": 21.3, "HSE06": 37.5}, {"member": "0%", "r²SCAN+rVV10": 42.2, "r²SCAN": 44.6, "PBEsol": 41.0, "LDA": 31.9, "HSE06": 43.5}, {"member": "1%", "note": "No value, as the tetragonal phase relaxed to a structure nearer to the polar phase."}, {"member": "2%", "note": "No value, as the tetragonal phase relaxed to a structure nearer to the monoclinic phase."}, {"member": "3%", "note": "No value, as the tetragonal phase relaxed to a structure nearer to the monoclinic phase."}], "agreement": {"margin": 2.0, "all methods": {"on_each_member's_sign": {"agree": 3, "disagree": 1}, "on_each_pair's_order": {"agree": 6, "disagree": 0}}, "r²SCAN against r²SCAN+rVV10": {"on_each_member's_sign": {"agree": 4, "disagree": 0}, "on_each_pair's_order": {"agree": 6, "disagree": 0}, "mean_difference": 3.9, "mean_absolute_difference_as_percent_of_the_mean_size": 13.9, "mean_absolute_difference_in_changes_between_members_as_percent_of_their_mean_size": 5.6}, "PBEsol against r²SCAN+rVV10": {"on_each_member's_sign": {"agree": 4, "disagree": 0}, "on_each_pair's_order": {"agree": 6, "disagree": 0}, "mean_difference": -1.65, "mean_absolute_difference_as_percent_of_the_mean_size": 5.9, "mean_absolute_difference_in_changes_between_members_as_percent_of_their_mean_size": 3.4}, "LDA against r²SCAN+rVV10": {"on_each_member's_sign": {"agree": 3, "disagree": 1}, "on_each_pair's_order": {"agree": 6, "disagree": 0}, "mean_difference": -14.9, "mean_absolute_difference_as_percent_of_the_mean_size": 53.3, "mean_absolute_difference_in_changes_between_members_as_percent_of_their_mean_size": 18.2}, "HSE06 against r²SCAN+rVV10": {"on_each_member's_sign": {"agree": 3, "disagree": 0, "too_close_to_tell": 1}, "on_each_pair's_order": {"agree": 6, "disagree": 0}, "mean_difference": -0.45, "mean_absolute_difference_as_percent_of_the_mean_size": 5.5, "mean_absolute_difference_in_changes_between_members_as_percent_of_their_mean_size": 11.3}}}, {"quantity": "the best-oriented polar phase's energy over that of the polar phase in the film's named orientation, in meV per formula unit", "methods_and_checks": ["DFT, from structures that the learned potential PET-MAD proposed. Each semilocal functional has its own relaxations, and any other method is a single point on those of r²SCAN+rVV10. A film is a bulk cell, strained from its own composition's stress-free polar phase. This phase takes its lowest orientation on that plane in r²SCAN+rVV10, while the polar one that it's set against isn't turned. The other methods mostly keep that orientation, which needn't be their lowest. The nearest checks against measurements follow, for r²SCAN+rVV10. The tetragonal phase's energy over the monoclinic's at 0 K, against the heats of that change in hot HfO2 and ZrO2: 28% too high on 2 values (mark 30%); the change is 98% off. This missed our marks. Whether the dopants with which one lab found a high remanent polarisation (Y, La, Sr, Ba, Nd, Sm and Er) favour polar over monoclinic HfO2, at 6.25%, more than those with a low one (Al, Ga, In, Mg, Co and Ni): 42 of 42 pairs go the right way. This met our marks. The order within either group wasn't tested. Which way HfO2's phases move with more Y, Sr, Ba, Mg or Ce, against experiment: 5 of 6 go the right way. This met our marks. The wrong one is Mg's."], "members": [{"member": "-3%", "r²SCAN+rVV10": -62.6, "r²SCAN": -60.2, "PBEsol": -59.3, "LDA": -62.3, "HSE06": -63.9}, {"member": "-2%", "r²SCAN+rVV10": -25.0, "r²SCAN": -23.7, "PBEsol": -23.7, "LDA": -25.4, "HSE06": -27.9}, {"member": "-1%", "r²SCAN+rVV10": 0.0, "r²SCAN": 0.0, "PBEsol": 0.0, "LDA": 0.0, "HSE06": 0.0}, {"member": "0%", "r²SCAN+rVV10": 0.0, "r²SCAN": 0.0, "PBEsol": 0.0, "LDA": 0.0, "HSE06": 0.0}, {"member": "1%", "r²SCAN+rVV10": -5.7, "r²SCAN": -5.5, "PBEsol": -5.3, "LDA": -5.3, "HSE06": -4.7}, {"member": "2%", "r²SCAN+rVV10": -15.2, "r²SCAN": -15.0, "PBEsol": -14.1, "LDA": -14.0, "HSE06": -14.1}, {"member": "3%", "note": "The polar phase isn't kept in r²SCAN.", "r²SCAN+rVV10": -26.0, "PBEsol": -24.0, "LDA": -24.3, "HSE06": -24.9}], "agreement": {"margin": 2.0, "all methods": {"on_each_member's_sign": {"agree": 5, "disagree": 0, "too_close_to_tell": 2}, "on_each_pair's_order": {"agree": 19, "disagree": 0, "too_close_to_tell": 2}}, "PBEsol against r²SCAN+rVV10": {"on_each_member's_sign": {"agree": 5, "disagree": 0, "too_close_to_tell": 2}, "on_each_pair's_order": {"agree": 19, "disagree": 0, "too_close_to_tell": 2}, "mean_difference": 1.16, "mean_absolute_difference_as_percent_of_the_mean_size": 6.0, "mean_absolute_difference_in_changes_between_members_as_percent_of_their_mean_size": 5.7}, "LDA against r²SCAN+rVV10": {"on_each_member's_sign": {"agree": 5, "disagree": 0, "too_close_to_tell": 2}, "on_each_pair's_order": {"agree": 19, "disagree": 0, "too_close_to_tell": 2}, "mean_difference": 0.457, "mean_absolute_difference_as_percent_of_the_mean_size": 3.0, "mean_absolute_difference_in_changes_between_members_as_percent_of_their_mean_size": 3.5}, "HSE06 against r²SCAN+rVV10": {"on_each_member's_sign": {"agree": 5, "disagree": 0, "too_close_to_tell": 2}, "on_each_pair's_order": {"agree": 19, "disagree": 0, "too_close_to_tell": 2}, "mean_difference": -0.143, "mean_absolute_difference_as_percent_of_the_mean_size": 5.5, "mean_absolute_difference_in_changes_between_members_as_percent_of_their_mean_size": 6.9}, "r²SCAN against r²SCAN+rVV10": {"on_each_member's_sign": {"agree": 4, "disagree": 0, "too_close_to_tell": 2}, "on_each_pair's_order": {"agree": 14, "disagree": 0, "too_close_to_tell": 1}, "mean_difference": 0.683, "mean_absolute_difference_as_percent_of_the_mean_size": 3.8, "mean_absolute_difference_in_changes_between_members_as_percent_of_their_mean_size": 4.0}}}, {"quantity": "the polar phase's gap, in eV", "methods_and_checks": ["DFT, from structures that the learned potential PET-MAD proposed. Each semilocal functional has its own relaxations, and any other method is a single point on those of r²SCAN+rVV10. A film is a bulk cell, strained from its own composition's stress-free polar phase. The gap counts a defect's level. The nearest checks against measurements follow. The HSE06 gap, against a film of Hf0.5Zr0.5O2: 6% too high on 1 value (mark 10%). This met our marks."], "members": [{"member": "-3%", "r²SCAN+rVV10": 4.04, "r²SCAN": 4.11, "PBEsol": 3.61, "LDA": 3.57, "HSE06": 5.18}, {"member": "-2%", "r²SCAN+rVV10": 4.03, "r²SCAN": 4.1, "PBEsol": 3.61, "LDA": 3.58, "HSE06": 5.17}, {"member": "-1%", "r²SCAN+rVV10": 4.0, "r²SCAN": 4.06, "PBEsol": 3.59, "LDA": 3.56, "HSE06": 5.14}, {"member": "0%", "r²SCAN+rVV10": 3.96, "r²SCAN": 4.03, "PBEsol": 3.56, "LDA": 3.53, "HSE06": 5.11}, {"member": "1%", "r²SCAN+rVV10": 3.93, "r²SCAN": 4.01, "PBEsol": 3.54, "LDA": 3.5, "HSE06": 5.08}, {"member": "2%", "r²SCAN+rVV10": 3.91, "r²SCAN": 3.99, "PBEsol": 3.52, "LDA": 3.47, "HSE06": 5.05}, {"member": "3%", "note": "The polar phase isn't kept in r²SCAN.", "r²SCAN+rVV10": 3.87, "PBEsol": 3.51, "LDA": 3.39, "HSE06": 5.02}], "agreement": {"margin": 0.03, "all methods": {"on_each_member's_sign": {"agree": 7, "disagree": 0}, "on_each_pair's_order": {"agree": 13, "disagree": 0, "too_close_to_tell": 8}}, "PBEsol against r²SCAN+rVV10": {"on_each_member's_sign": {"agree": 7, "disagree": 0}, "on_each_pair's_order": {"agree": 13, "disagree": 0, "too_close_to_tell": 8}, "mean_difference": -0.4, "mean_absolute_difference_as_percent_of_the_mean_size": 10.1, "mean_absolute_difference_in_changes_between_members_as_percent_of_their_mean_size": 35.4}, "LDA against r²SCAN+rVV10": {"on_each_member's_sign": {"agree": 7, "disagree": 0}, "on_each_pair's_order": {"agree": 15, "disagree": 0, "too_close_to_tell": 6}, "mean_difference": -0.449, "mean_absolute_difference_as_percent_of_the_mean_size": 11.3, "mean_absolute_difference_in_changes_between_members_as_percent_of_their_mean_size": 29.3}, "HSE06 against r²SCAN+rVV10": {"on_each_member's_sign": {"agree": 7, "disagree": 0}, "on_each_pair's_order": {"agree": 15, "disagree": 0, "too_close_to_tell": 6}, "mean_difference": 1.14, "mean_absolute_difference_as_percent_of_the_mean_size": 28.9, "mean_absolute_difference_in_changes_between_members_as_percent_of_their_mean_size": 7.3}, "r²SCAN against r²SCAN+rVV10": {"on_each_member's_sign": {"agree": 6, "disagree": 0}, "on_each_pair's_order": {"agree": 10, "disagree": 0, "too_close_to_tell": 5}, "mean_difference": 0.0717, "mean_absolute_difference_as_percent_of_the_mean_size": 1.8, "mean_absolute_difference_in_changes_between_members_as_percent_of_their_mean_size": 13.1}}}, {"quantity": "the barrier to uniform reversal by the tetragonal structure, in meV per formula unit", "methods_and_checks": ["DFT, from structures that the learned potential PET-MAD proposed. Each semilocal functional has its own relaxations, and any other method is a single point on those of r²SCAN+rVV10. A film is a bulk cell, strained from its own composition's stress-free polar phase. A barrier is its top over the starting state, so it leaves out the larger climb from any lower structure on the way. Barriers have no measured values. The nearest checks against measurements follow, for r²SCAN+rVV10. The steepest slope of a uniform reversal's energy against its polarisation, on the route where it's least, against the coercive fields along c of (111) HfO2 films with Ce, Y or Zr: 7.7 times as large on 5 values (mark 50%). This missed our marks. Films switch by nuclei and moving walls."], "members": [{"member": "-3%", "r²SCAN+rVV10": 53.3, "r²SCAN": 53.6, "PBEsol": 48.8, "LDA": 42.5, "HSE06": 48.4}, {"member": "-2%", "r²SCAN+rVV10": 51.1, "r²SCAN": 51.5, "PBEsol": 47.5, "LDA": 42.1, "HSE06": 47.4}, {"member": "-1%", "r²SCAN+rVV10": 50.3, "r²SCAN": 50.4, "PBEsol": 47.6, "LDA": 43.4, "HSE06": 47.4}, {"member": "0%", "r²SCAN+rVV10": 49.6, "r²SCAN": 49.7, "PBEsol": 48.0, "LDA": 45.3, "HSE06": 47.5}, {"member": "1%", "note": "Its own record lists a doubt. In r²SCAN the band by the tetragonal structure settled on another way than in r²SCAN+rVV10, so its top (48.9 meV per formula unit) isn't counted as this route's barrier. In PBEsol the band by the tetragonal structure settled on another way than in r²SCAN+rVV10, so its top (48.1 meV per formula unit) isn't counted as this route's barrier.", "r²SCAN+rVV10": 50.1, "LDA": 48.3, "HSE06": 45.7}, {"member": "2%", "note": "Its own record lists a doubt. In r²SCAN the band by the tetragonal structure settled on another way than in r²SCAN+rVV10, so its top (44.2 meV per formula unit) isn't counted as this route's barrier. In PBEsol the band by the tetragonal structure settled on another way than in r²SCAN+rVV10, so its top (46.7 meV per formula unit) isn't counted as this route's barrier. In LDA the band by the tetragonal structure settled on another way than in r²SCAN+rVV10, so its top (48.2 meV per formula unit) isn't counted as this route's barrier.", "r²SCAN+rVV10": 48.5, "HSE06": 49.6}, {"member": "3%", "note": "No value, for a reason that its own record gives."}], "agreement": {"margin": 2.0, "all methods": {"on_each_member's_sign": {"agree": 6, "disagree": 0}, "on_each_pair's_order": {"agree": 0, "disagree": 3, "too_close_to_tell": 12}}, "HSE06 against r²SCAN+rVV10": {"on_each_member's_sign": {"agree": 6, "disagree": 0}, "on_each_pair's_order": {"agree": 1, "disagree": 1, "too_close_to_tell": 13}, "mean_difference": -2.82, "mean_absolute_difference_as_percent_of_the_mean_size": 6.3, "mean_absolute_difference_in_changes_between_members_as_percent_of_their_mean_size": null}, "LDA against r²SCAN+rVV10": {"on_each_member's_sign": {"agree": 5, "disagree": 0}, "on_each_pair's_order": {"agree": 0, "disagree": 2, "too_close_to_tell": 8}, "mean_difference": -6.56, "mean_absolute_difference_as_percent_of_the_mean_size": 12.9, "mean_absolute_difference_in_changes_between_members_as_percent_of_their_mean_size": null}, "r²SCAN against r²SCAN+rVV10": {"on_each_member's_sign": {"agree": 4, "disagree": 0}, "on_each_pair's_order": {"agree": 3, "disagree": 0, "too_close_to_tell": 3}, "mean_difference": 0.225, "mean_absolute_difference_as_percent_of_the_mean_size": 0.4, "mean_absolute_difference_in_changes_between_members_as_percent_of_their_mean_size": null}, "PBEsol against r²SCAN+rVV10": {"on_each_member's_sign": {"agree": 4, "disagree": 0}, "on_each_pair's_order": {"agree": 0, "disagree": 0, "too_close_to_tell": 6}, "mean_difference": -3.1, "mean_absolute_difference_as_percent_of_the_mean_size": 6.1, "mean_absolute_difference_in_changes_between_members_as_percent_of_their_mean_size": null}}}, {"quantity": "the barrier to uniform reversal across the cation planes, in meV per formula unit", "methods_and_checks": ["DFT, from structures that the learned potential PET-MAD proposed. Each semilocal functional has its own relaxations, and any other method is a single point on those of r²SCAN+rVV10. A film is a bulk cell, strained from its own composition's stress-free polar phase. A barrier is its top over the starting state, so it leaves out the larger climb from any lower structure on the way. Barriers have no measured values. The nearest checks against measurements follow, for r²SCAN+rVV10. The steepest slope of a uniform reversal's energy against its polarisation, on the route where it's least, against the coercive fields along c of (111) HfO2 films with Ce, Y or Zr: 7.7 times as large on 5 values (mark 50%). This missed our marks. Films switch by nuclei and moving walls."], "members": [{"member": "-3%", "r²SCAN+rVV10": 114.6, "r²SCAN": 122.6, "PBEsol": 115.6, "LDA": 117.9, "HSE06": 135.5}, {"member": "-2%", "r²SCAN+rVV10": 133.2, "r²SCAN": 142.9, "PBEsol": 133.8, "LDA": 134.2, "HSE06": 157.4}, {"member": "-1%", "r²SCAN+rVV10": 148.1, "r²SCAN": 158.9, "PBEsol": 147.6, "LDA": 145.2, "HSE06": 174.4}, {"member": "0%", "r²SCAN+rVV10": 152.3, "r²SCAN": 164.2, "PBEsol": 154.6, "LDA": 152.2, "HSE06": 181.4}, {"member": "1%", "r²SCAN+rVV10": 152.6, "r²SCAN": 167.1, "PBEsol": 154.4, "LDA": 148.4, "HSE06": 184.8}, {"member": "2%", "r²SCAN+rVV10": 153.5, "r²SCAN": 171.2, "PBEsol": 154.5, "LDA": 143.9, "HSE06": 189.4}, {"member": "3%", "note": "The polar phase isn't kept in r²SCAN.", "r²SCAN+rVV10": 157.4, "PBEsol": 157.4, "LDA": 141.0, "HSE06": 197.9}], "agreement": {"margin": 2.0, "all methods": {"on_each_member's_sign": {"agree": 7, "disagree": 0}, "on_each_pair's_order": {"agree": 13, "disagree": 7, "too_close_to_tell": 1}}, "PBEsol against r²SCAN+rVV10": {"on_each_member's_sign": {"agree": 7, "disagree": 0}, "on_each_pair's_order": {"agree": 18, "disagree": 0, "too_close_to_tell": 3}, "mean_difference": 0.886, "mean_absolute_difference_as_percent_of_the_mean_size": 0.7, "mean_absolute_difference_in_changes_between_members_as_percent_of_their_mean_size": 7.1}, "LDA against r²SCAN+rVV10": {"on_each_member's_sign": {"agree": 7, "disagree": 0}, "on_each_pair's_order": {"agree": 13, "disagree": 4, "too_close_to_tell": 4}, "mean_difference": -4.13, "mean_absolute_difference_as_percent_of_the_mean_size": 3.7, "mean_absolute_difference_in_changes_between_members_as_percent_of_their_mean_size": 48.6}, "HSE06 against r²SCAN+rVV10": {"on_each_member's_sign": {"agree": 7, "disagree": 0}, "on_each_pair's_order": {"agree": 18, "disagree": 0, "too_close_to_tell": 3}, "mean_difference": 29.9, "mean_absolute_difference_as_percent_of_the_mean_size": 20.7, "mean_absolute_difference_in_changes_between_members_as_percent_of_their_mean_size": 50.8}, "r²SCAN against r²SCAN+rVV10": {"on_each_member's_sign": {"agree": 6, "disagree": 0}, "on_each_pair's_order": {"agree": 12, "disagree": 0, "too_close_to_tell": 3}, "mean_difference": 12.1, "mean_absolute_difference_as_percent_of_the_mean_size": 8.5, "mean_absolute_difference_in_changes_between_members_as_percent_of_their_mean_size": 24.9}}}, {"quantity": "the barrier on the lowest free path found, in meV per formula unit", "methods_and_checks": ["DFT, from structures that the learned potential PET-MAD proposed. Each semilocal functional has its own relaxations, and any other method is a single point on those of r²SCAN+rVV10. A film is a bulk cell, strained from its own composition's stress-free polar phase. A barrier is its top over the starting state, so it leaves out the larger climb from any lower structure on the way. On a free path the rows of atoms needn't reverse in step, so its barrier depends on the cell's size. The main method is r²SCAN+rVV10. The other methods have only the saddle that is highest in the main one. Barriers have no measured values. The nearest checks against measurements follow, for r²SCAN+rVV10. The steepest slope of a uniform reversal's energy against its polarisation, on the route where it's least, against the coercive fields along c of (111) HfO2 films with Ce, Y or Zr: 7.7 times as large on 5 values (mark 50%). This missed our marks. Films switch by nuclei and moving walls."], "members": [{"member": "-3%", "note": "Its own record lists a doubt. In PET-MAD the free path passes through a structure 35 meV per formula unit below both polar states. The barrier that is given counts from the start, and the climb out of that structure is larger.", "r²SCAN+rVV10": 26.1, "r²SCAN": 24.8, "PBEsol": 23.5, "LDA": 28.3, "HSE06": 27.1}, {"member": "-2%", "note": "Its own record lists a doubt. In PET-MAD the free path passes through a structure 35 meV per formula unit below both polar states. The barrier that is given counts from the start, and the climb out of that structure is larger.", "r²SCAN+rVV10": 30.6, "r²SCAN": 29.4, "PBEsol": 27.5, "LDA": 31.9, "HSE06": 31.7}, {"member": "-1%", "r²SCAN+rVV10": 33.2, "r²SCAN": 32.4, "PBEsol": 29.8, "LDA": 33.7, "HSE06": 34.3}, {"member": "0%", "r²SCAN+rVV10": 37.3, "r²SCAN": 36.8, "PBEsol": 33.4, "LDA": 36.3, "HSE06": 38.5}, {"member": "1%", "note": "Its own record lists a doubt. In PET-MAD the free path passes through a structure 32 meV per formula unit below both polar states. The barrier that is given counts from the start, and the climb out of that structure is larger. On the free path HSE06 has only a point at the r²SCAN+rVV10 top, and is much lower there. Its own top may lie elsewhere on that path and be higher.", "r²SCAN+rVV10": 27.8, "r²SCAN": 21.3, "PBEsol": 25.0, "LDA": 33.4, "HSE06": 19.1}, {"member": "2%", "note": "Its rows are in step at its top. Its own record lists a doubt. In PET-MAD the free path passes through a structure 62 meV per formula unit below both polar states. The barrier that is given counts from the start, and the climb out of that structure is larger. On the free path HSE06 has only a point at the r²SCAN+rVV10 top, and is much lower there. Its own top may lie elsewhere on that path and be higher.", "r²SCAN+rVV10": 15.7, "r²SCAN": 10.1, "PBEsol": 14.0, "LDA": 22.1, "HSE06": 7.8}, {"member": "3%", "note": "The polar phase isn't kept in r²SCAN. Its rows are in step at its top. Its own record lists a doubt. In PBEsol no saddle was found near the free path's top, so it has no value there. In PET-MAD the free path passes through a structure 99 meV per formula unit below both polar states. The barrier that is given counts from the start, and the climb out of that structure is larger. The structure found as the free path's top lies no higher than an end of its path in HSE06 (0.7 meV per formula unit), so it's no top there, and isn't given as a barrier.", "r²SCAN+rVV10": 5.3, "LDA": 11.1}], "agreement": {"margin": 2.0, "all methods": {"on_each_member's_sign": {"agree": 7, "disagree": 0}, "on_each_pair's_order": {"agree": 17, "disagree": 1, "too_close_to_tell": 3}}, "LDA against r²SCAN+rVV10": {"on_each_member's_sign": {"agree": 7, "disagree": 0}, "on_each_pair's_order": {"agree": 17, "disagree": 0, "too_close_to_tell": 4}, "mean_difference": 2.97, "mean_absolute_difference_as_percent_of_the_mean_size": 13.0, "mean_absolute_difference_in_changes_between_members_as_percent_of_their_mean_size": 27.4}, "r²SCAN against r²SCAN+rVV10": {"on_each_member's_sign": {"agree": 6, "disagree": 0}, "on_each_pair's_order": {"agree": 14, "disagree": 0, "too_close_to_tell": 1}, "mean_difference": -2.65, "mean_absolute_difference_as_percent_of_the_mean_size": 9.3, "mean_absolute_difference_in_changes_between_members_as_percent_of_their_mean_size": 33.7}, "PBEsol against r²SCAN+rVV10": {"on_each_member's_sign": {"agree": 6, "disagree": 0}, "on_each_pair's_order": {"agree": 14, "disagree": 0, "too_close_to_tell": 1}, "mean_difference": -2.92, "mean_absolute_difference_as_percent_of_the_mean_size": 10.3, "mean_absolute_difference_in_changes_between_members_as_percent_of_their_mean_size": 10.4}, "HSE06 against r²SCAN+rVV10": {"on_each_member's_sign": {"agree": 6, "disagree": 0}, "on_each_pair's_order": {"agree": 14, "disagree": 0, "too_close_to_tell": 1}, "mean_difference": -2.03, "mean_absolute_difference_as_percent_of_the_mean_size": 12.3, "mean_absolute_difference_in_changes_between_members_as_percent_of_their_mean_size": 58.0}}}, {"quantity": "the polarisation that reverses by the tetragonal structure, in μC/cm²", "methods_and_checks": ["DFT, from structures that the learned potential PET-MAD proposed. Each semilocal functional has its own relaxations, and any other method is a single point on those of r²SCAN+rVV10. A film is a bulk cell, strained from its own composition's stress-free polar phase. The nearest checks against measurements follow, for r²SCAN+rVV10. The polarisation by the tetragonal route, against spontaneous ones inferred from Y-doped HfO2 films: 12% off on 3 values (mark 20%). This met our marks. That polarisation, against √3 times the remanent one of (111) HfO2 films with Ce, Y or Zr: 2.1 times as large on 5 values (mark 20%); the changes are 46% off; 2 of 2 go the right way. This missed our marks. A remanent value counts only the part of a film that is polar and switches."], "members": [{"member": "-3%", "r²SCAN+rVV10": 57.3, "r²SCAN": 56.3, "PBEsol": 57.7, "LDA": 58.0}, {"member": "-2%", "r²SCAN+rVV10": 54.4, "r²SCAN": 53.3, "PBEsol": 55.0, "LDA": 55.6}, {"member": "-1%", "r²SCAN+rVV10": 51.7, "r²SCAN": 50.3, "PBEsol": 52.3, "LDA": 53.6}, {"member": "0%", "r²SCAN+rVV10": 48.9, "r²SCAN": 47.2, "PBEsol": 49.6, "LDA": 51.3}, {"member": "1%", "r²SCAN+rVV10": 45.7, "r²SCAN": 43.7, "PBEsol": 46.5, "LDA": 49.0}, {"member": "2%", "r²SCAN+rVV10": 41.9, "r²SCAN": 39.4, "PBEsol": 42.9, "LDA": 46.1}, {"member": "3%", "note": "The polar phase isn't kept in r²SCAN.", "r²SCAN+rVV10": 37.0, "PBEsol": 37.9, "LDA": 42.6}], "agreement": {"margin": 0.3, "all methods": {"on_each_member's_sign": {"agree": 7, "disagree": 0}, "on_each_pair's_order": {"agree": 21, "disagree": 0}}, "PBEsol against r²SCAN+rVV10": {"on_each_member's_sign": {"agree": 7, "disagree": 0}, "on_each_pair's_order": {"agree": 21, "disagree": 0}, "mean_difference": 0.714, "mean_absolute_difference_as_percent_of_the_mean_size": 1.5, "mean_absolute_difference_in_changes_between_members_as_percent_of_their_mean_size": 2.8}, "LDA against r²SCAN+rVV10": {"on_each_member's_sign": {"agree": 7, "disagree": 0}, "on_each_pair's_order": {"agree": 21, "disagree": 0}, "mean_difference": 2.76, "mean_absolute_difference_as_percent_of_the_mean_size": 5.7, "mean_absolute_difference_in_changes_between_members_as_percent_of_their_mean_size": 24.0}, "r²SCAN against r²SCAN+rVV10": {"on_each_member's_sign": {"agree": 6, "disagree": 0}, "on_each_pair's_order": {"agree": 15, "disagree": 0}, "mean_difference": -1.62, "mean_absolute_difference_as_percent_of_the_mean_size": 3.2, "mean_absolute_difference_in_changes_between_members_as_percent_of_their_mean_size": 9.9}}}, {"quantity": "the polarisation that reverses across the cation planes, in μC/cm²", "methods_and_checks": ["DFT, from structures that the learned potential PET-MAD proposed. Each semilocal functional has its own relaxations, and any other method is a single point on those of r²SCAN+rVV10. A film is a bulk cell, strained from its own composition's stress-free polar phase. The nearest checks against measurements follow, for r²SCAN+rVV10. The polarisation by the tetragonal route, against spontaneous ones inferred from Y-doped HfO2 films: 12% off on 3 values (mark 20%). This met our marks. That polarisation, against √3 times the remanent one of (111) HfO2 films with Ce, Y or Zr: 2.1 times as large on 5 values (mark 20%); the changes are 46% off; 2 of 2 go the right way. This missed our marks. A remanent value counts only the part of a film that is polar and switches."], "members": [{"member": "-3%", "r²SCAN+rVV10": 64.4, "r²SCAN": 65.0, "PBEsol": 64.6, "LDA": 66.0}, {"member": "-2%", "r²SCAN+rVV10": 64.9, "r²SCAN": 65.6, "PBEsol": 65.0, "LDA": 66.1}, {"member": "-1%", "r²SCAN+rVV10": 65.4, "r²SCAN": 66.2, "PBEsol": 65.3, "LDA": 65.8}, {"member": "0%", "r²SCAN+rVV10": 66.0, "r²SCAN": 67.1, "PBEsol": 65.7, "LDA": 65.8}, {"member": "1%", "r²SCAN+rVV10": 67.0, "r²SCAN": 68.4, "PBEsol": 66.6, "LDA": 66.0}, {"member": "2%", "r²SCAN+rVV10": 68.6, "r²SCAN": 70.6, "PBEsol": 68.1, "LDA": 66.7}, {"member": "3%", "note": "The polar phase isn't kept in r²SCAN.", "r²SCAN+rVV10": 71.4, "PBEsol": 71.0, "LDA": 68.1}], "agreement": {"margin": 0.3, "all methods": {"on_each_member's_sign": {"agree": 7, "disagree": 0}, "on_each_pair's_order": {"agree": 11, "disagree": 0, "too_close_to_tell": 10}}, "PBEsol against r²SCAN+rVV10": {"on_each_member's_sign": {"agree": 7, "disagree": 0}, "on_each_pair's_order": {"agree": 20, "disagree": 0, "too_close_to_tell": 1}, "mean_difference": -0.2, "mean_absolute_difference_as_percent_of_the_mean_size": 0.4, "mean_absolute_difference_in_changes_between_members_as_percent_of_their_mean_size": 11.3}, "LDA against r²SCAN+rVV10": {"on_each_member's_sign": {"agree": 7, "disagree": 0}, "on_each_pair's_order": {"agree": 11, "disagree": 0, "too_close_to_tell": 10}, "mean_difference": -0.457, "mean_absolute_difference_as_percent_of_the_mean_size": 2.1, "mean_absolute_difference_in_changes_between_members_as_percent_of_their_mean_size": 74.3}, "r²SCAN against r²SCAN+rVV10": {"on_each_member's_sign": {"agree": 6, "disagree": 0}, "on_each_pair's_order": {"agree": 15, "disagree": 0}, "mean_difference": 1.1, "mean_absolute_difference_as_percent_of_the_mean_size": 1.7, "mean_absolute_difference_in_changes_between_members_as_percent_of_their_mean_size": 33.7}}}]}